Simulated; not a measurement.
{"formula": "AgTaWO6", "space_group": "P-31c", "property": "electric field gradients and quadrupole couplings", "method": {"name": "r²SCAN", "program": "dft", "known_error": "In our tests on 74 crystals, 83 quadrupole couplings of various elements lay typically 10% from the measured ones, and within 25% four times in five, though small ones can be far off."}, "notes": ["The gradients are for atoms at rest. Vzz is the tensor's principal value of largest size. A coupling is the size of eQVzz/h, for the isotope's tabulated quadrupole moment Q (Stone, IAEA, INDC(NDS)-0833, 2021).", "Spin–orbit coupling is left out, which can move the gradients at and beside Ta and W. In our tests it moved some heavy elements' by next to nothing, and Bi's in Bi₂Se₃ by over half.", "We haven't compared a gradient at W with measurement, so the known error doesn't cover it.", "The remaining notes are on the crystal's structure and ground state.", "r²SCAN puts Cu's and Ag's filled d levels too high, so such a compound's gap is typically 0.8 to 1.5 eV too narrow, and can close."], "structure": {"cell": {"a": 5.239, "c": 10.028}, "sites": [["Ag", "2b", 0, 0, 0], ["Ta", "2c", "1/3", "2/3", 0.25], ["W", "2d", "2/3", "1/3", 0.25], ["O", "12i", 0.0089, 0.3867, 0.6428]], "relaxed_in": "r²SCAN", "starting_structure": "a calculated one from the Alexandria database"}, "values": {"sites": {"Ag": {"Vzz_1e21_V_per_m2": 1.07, "asymmetry": 0.0}, "Ta": {"Vzz_1e21_V_per_m2": 4.61, "asymmetry": 0.0, "isotope": "181Ta", "quadrupole_coupling_size_MHz": 353, "highest_NQR_line_MHz": 75.7}, "W": {"Vzz_1e21_V_per_m2": 1.2, "asymmetry": 0.0}, "O": {"Vzz_1e21_V_per_m2": 2.02, "asymmetry": 0.22, "Vzz_axis": "at 48° to its shortest bond (to W)", "isotope": "17O", "quadrupole_coupling_size_MHz": 1.25, "highest_NQR_line_MHz": 0.371}}}, "ground_state": {"method": "r²SCAN", "program": "dft", "energy_above_hull_meV_per_atom": 73, "magnetic_order": "none"}, "notes_on_the_results": {"notes": ["By Löwdin's projections, O's p orbital along the axis of Vzz holds 1.61 electrons, and the two across it 1.65 each on average. These counts move charge from anions to cations, so they compare only between sites with like neighbours, and to about 0.03 electron. In our tests an imbalance of under 0.2 electron followed the gradient poorly."]}, "run_times": {"this_property": ["r²SCAN single point with electric field gradients (18 atoms, 196 k-points): 15 s on 4 vCPUs (AMD EPYC).", "r²SCAN single point (18 atoms, 196 k-points): 12 s on 4 vCPUs (AMD EPYC).", "Together these used 1.8 vCPU-minutes."]}}